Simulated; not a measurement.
{"formula": "CrRuF6", "space_group": "R-3", "property": "orbital make-up of the electronic states", "method": {"name": "r²SCAN+U (U = 1 eV on Cr), with Löwdin's projections of the states", "program": "our DFT code", "known_error": "In our tests on eleven compounds of Cr to Ni, VASP's U, which acts on other orbitals than our DFT code's, gave the d states 1 to 9 points more of the valence edge, in one made the lowest empty state another band's, and moved the d states' centre up by up to 0.4 eV and the anion's p down by up to 0.6 in the five where those were compared, while another choice of orbitals often changes a share by 10 to 60% of itself."}, "notes": ["Our DFT code projects the states on free atoms' orbitals, made orthogonal by Löwdin's method, and our own script averages over energy, so counts and shares are approximate.", "A shell's centre is the mean energy of the middle 80% of its filled states, over all its element's atoms, and its marks are the means around their 10% and 90% points. Its count includes its share of the bonds, so a formally empty shell has one too.", "What a shell has below the lowest energy that is counted, as in the 2s bands of N, O and F, is left out, so its count can be short.", "Energies are from the valence-band top, and states are counted down to −12 eV. A shell may have gaps between its marks, so its centre is a mean and needn't be a level. Weight in a distant band can pull a mark far out, and the centre too.", "The U lowers the filled states of the shell that it acts on and raises the empty ones, so these figures depend on its size.", "The shares of the highest filled and the lowest empty state are means over any states that are degenerate with them. Those within 0.3 eV can differ, since a flatter band nearby can outweigh that state.", "The rest of the states lies in shells that aren't named, such as most elements' outer s, or in no orbital, as between the atoms. Most metals' empty p shells aren't projected on, so their neighbours' counts and shares take in part of that weight.", "The remaining notes are on the crystal's structure and ground state.", "r²SCAN+U can choose the wrong magnetic order, or give one to a crystal that really has none."], "caution": "The crystal's structure or ground state is in some doubt; see the notes after the results.", "values": {"filled_shells": {"Cr 3d": {"electrons_per_atom": 3.9, "centre_eV": -3.61, "lower_mark_eV": -7.2, "upper_mark_eV": -1.8}, "Ru 4d": {"electrons_per_atom": 6.0, "centre_eV": -2.37, "lower_mark_eV": -7.4, "upper_mark_eV": -0.1}, "F 2p": {"electrons_per_atom": 5.6, "centre_eV": -5.6, "lower_mark_eV": -7.4, "upper_mark_eV": -4.0}}, "shares_within_0.3_eV_of_the_valence_band_top_percent": {"Ru 4d": 77, "F 2p": 17, "Cr 3d": 4, "the rest": 2}, "shares_within_0.3_eV_of_the_conduction_band_bottom_percent": {"Ru 4d": 81, "F 2p": 16, "Cr 3d": 2, "the rest": 2}, "shares_of_the_highest_filled_state_percent": {"Ru 4d": 79, "F 2p": 19, "Cr 3d": 1, "the rest": 1}, "shares_of_the_lowest_empty_state_percent": {"Ru 4d": 85, "F 2p": 14, "the rest": 1}, "other_spins_edge_below_the_valence_band_top_eV": 0.45, "other_spins_edge_above_the_conduction_band_bottom_eV": 0.97, "top_and_bottom_have_opposite_spins": false}, "structure": {"cell": {"a": 4.944, "c": 13.525}, "sites": [["Cr", "3a", 0, 0, 0], ["Ru", "3b", 0, 0, 0.5], ["F", "18f", -0.0251, 0.3148, 0.4144]], "relaxed_in": "r²SCAN+U (U = 1 eV on Cr)", "starting_structure": "a calculated one from the Open Quantum Materials Database"}, "ground_state": {"method": "r²SCAN+U", "program": "our DFT code", "energy_above_hull_meV_per_atom": 12, "magnetic_order": "ferrimagnetic"}, "notes_on_the_results": {"notes": ["The remaining notes are on the crystal's structure and ground state.", "The crystal has moments on Ru, which has no U, and in our tests on such compounds the gap in r²SCAN+U was typically a third of HSE06's.", "The ground state leaves out spin–orbit coupling, which is strong on Ru, and can change or remove the moments, and with them the order and any gap."]}, "run_times": {"this_property": ["Our DFT code, r²SCAN+U single point with density of states (8 atoms, 7×7×7 k-mesh, 14×14×14 k-mesh for the density of states, spin-polarised): 28 s on 16 vCPUs (AMD EPYC)."]}}